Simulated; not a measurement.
{"formula": "KBa2P5O15", "space_group": "Pc", "property": "refractive index and optical absorption", "method": {"name": "r²SCAN by independent particles, moved to HSE06's gap, without excitons, local fields, phonons or spin–orbit coupling", "program": "dft", "known_error": "In our tests on 54 crystals with direct gaps over 1.2 eV, it missed the refractive index measured below the gap by 3% on average, while Abbe numbers were about a quarter too high, and absorption near the edge was often only half the measured."}, "notes": ["The onsets share the error of HSE06's gap. In our tests on 19 crystals other than halides to which it gave over 6 eV, HSE06 missed the measured gap, mostly an edge of absorption, by 0.65 eV on average, and was usually too narrow.", "The remaining notes are on the crystal's structure and ground state.", "The gap in r²SCAN is typically 20 to 30% too narrow, by our tests."], "values": {"refractive_index_at_long_wavelengths": 1.59, "electronic_permittivity": 2.51, "refractive_index_at_589_nm": 1.6, "birefringence_at_long_wavelengths": 0.008, "birefringence_at_589_nm": 0.008, "abbe_number": 79, "onset_of_direct_absorption_at_1_per_μm_eV": 7.97, "onset_above_band_gap_eV": 0.84, "onset_of_direct_absorption_at_10_per_μm_eV": 8.9, "direct_absorption_at_589_nm_per_μm": 0, "efficiency_of_an_ideal_solar_cell_0.5_μm_thick_by_direct_absorption_percent": 0.0}, "structure": {"cell": {"a": 8.651, "b": 7.33, "c": 13.798, "beta": 128.36}, "sites": [["K", "2a", 0, 0.1435, 0.0025], ["Ba", "2a", 0.1784, 0.336, 0.3782], ["Ba", "2a", 0.5906, 0.3711, 0.2899], ["P", "2a", 0.091, 0.3999, 0.6072], ["P", "2a", 0.3821, 0.1611, 0.9825], ["P", "2a", 0.4149, 0.8465, 0.2823], ["P", "2a", 0.7582, 0.3464, 0.6189], ["P", "2a", 0.8024, 0.0477, 0.1854], ["O", "2a", 0.1966, 0.4483, 0.1984], ["O", "2a", 0.2381, 0.2337, 0.6443], ["O", "2a", 0.2753, 0.0048, 0.4737], ["O", "2a", 0.3237, 0.2132, 0.8508], ["O", "2a", 0.3558, 0.3296, 0.0324], ["O", "2a", 0.4159, 0.0475, 0.2714], ["O", "2a", 0.5743, 0.3544, 0.4882], ["O", "2a", 0.5945, 0.2641, 0.8328], ["O", "2a", 0.6101, 0.1166, 0.0546], ["O", "2a", 0.7609, 0.166, 0.6845], ["O", "2a", 0.8145, 0.1231, 0.2905], ["O", "2a", 0.8112, 0.5, 0.7049], ["O", "2a", 0.9367, 0.3012, 0.6159], ["O", "2a", 0.9699, 0.0834, 0.1843], ["O", "2a", 0.9908, 0.4439, 0.4748]], "relaxed_in": "r²SCAN", "starting_structure": "a measured one from the Crystallography Open Database"}, "ground_state": {"method": "r²SCAN", "program": "dft", "energy_above_hull_meV_per_atom": 6, "magnetic_order": "none"}, "notes_on_the_results": {"notes": ["Every transition is moved up by 1.15 eV, which makes the least direct gap 7.19 eV, as in HSE06. The band gap in HSE06 is 7.14 eV, and without phonons nothing is absorbed between the two.", "The transition across r²SCAN's least direct gap, at Γ, is weak: its Kane energy 2|p|²/m is 0.06 eV, as a mean over polarisations. The first transition at that point whose mean Kane energy is 1 eV or more lies 1.69 eV higher.", "Direct absorption that is under 1 per μm, but can still matter in a thick piece, begins at the least direct gap of 7.19 eV.", "Some polarisation reaches 1 per μm at 7.79 eV, and at 8.21 eV all of them do, a spread of 0.42 eV. The first polarisation lies nearly perpendicular to the ab plane and the last at 14° from a, 69° apart.", "Up to 14 eV, the mean ε₂, smoothed by 0.1 eV, has a peak of 3.1 at 10.7 eV."]}, "run_times": {"this_property": ["HSE06 single point with band energies (46 atoms, 8 k-points, bands at 4 k-points): 45 s on 16 vCPUs (AMD EPYC).", "r²SCAN single point with independent-particle optics (46 atoms, 24 k-points, 12-point k-mesh for the optics, 317 bands, k·p interpolation between the k-points): 73 s on 16 vCPUs (AMD EPYC).", "r²SCAN single point with independent-particle optics (46 atoms, 24 k-points, 1 k-point for the optics, 117 empty bands): 43 s on 16 vCPUs (AMD EPYC).", "Together these used 43 vCPU-minutes."]}}